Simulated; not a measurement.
{"formula": "ScAgAl", "space_group": "P-62m", "property": "relaxed structure and formation energy", "method": {"name": "r²SCAN", "program": "dft", "known_error": "On alloys and other crystals with few anions or none in our tests, it missed measured formation enthalpies by 0.05 eV per atom and volumes by 1.5% on average. Its competing phases and elements may have used any of our builds. Put on one zero, their energies agreed within 0.13 meV per atom in nine of ten, but about one magnetic run in fifty ended in another state."}, "notes": ["The hull is built from a list of measured and predicted phases of these elements, in the same method. Most of those were relaxed by a learned potential and then loosely by DFT, which in a few left the potential's cell as it was.", "In our tests the cohesive energies of 22 transition metals missed by 0.4 eV per atom on average, and a compound carries its elements' errors in proportion.", "The states at the Fermi level are averaged over about 0.1 eV.", "A label such as Ag1 counts that element's sites, in the structure's order.", "The formation energy is relative to hcp Sc (ferromagnetic in r²SCAN, unlike the real metal; the moments lower that metal by about 40 meV per Sc atom), fcc Ag and fcc Al."], "caution": "Some of these results are doubtful; see the notes after them.", "structure": {"cell": {"a": 7.454, "c": 3.484}, "sites": [["Sc", "3f", 0.3942, 0, 0], ["Ag", "1a", 0, 0, 0], ["Ag", "2d", "1/3", "2/3", 0.5], ["Al", "3g", 0.7307, 0, 0.5]], "relaxed_in": "r²SCAN", "before_relaxation": {"source": "a calculated one from the Open Quantum Materials Database", "space_group": "P-62m", "cell": {"a": 7.352, "c": 3.604}, "sites": [["Sc", "3f", 0.3999, 0, 0], ["Ag", "1a", 0, 0, 0], ["Ag", "2d", "1/3", "2/3", 0.5], ["Al", "3g", 0.7354, 0, 0.5]]}}, "values": {"formation_energy_eV_per_atom": -0.382, "energy_above_hull_meV_per_atom": 31, "cohesive_energy_eV_per_atom": 3.88, "band_gap_eV": 0.0, "states_at_fermi_level_per_eV_per_atom": 0.33, "unenhanced_sommerfeld_coefficient_mJ_per_K2_per_mol_of_atoms": 0.77, "density_g_per_cm3": 5.34, "volume_Å3_per_atom": 18.63, "magnetic_order": "none", "dimensions_of_bonding": 3, "is_polar": false, "nearest_neighbours_Å": {"Ag–Al": 2.66, "Sc–Ag": 2.88}, "neighbours": {"Sc": "5 Ag (4 at 2.88 and 1 at 2.94 Å), 6 Al (2 at 3.05 and 4 at 3.13 Å) and 2 Sc at 3.48 Å", "Ag1": "6 Al at 2.66 Å and 3 Sc at 2.94 Å", "Ag2": "3 Al at 2.75 Å and 6 Sc at 2.88 Å", "Al": "4 Ag (2 at 2.66 and 2 at 2.75 Å) and 6 Sc (2 at 3.05 and 4 at 3.13 Å)"}, "shortest_distances_of_other_pairs_Å": {"Al–Al": 3.48, "Ag–Ag": 3.48}, "lowest_mixture_of_other_formulas": [{"formula": "Sc2AgAl3", "space_group": "P6_3/mmc", "share_of_atoms": 0.667, "formation_energy_eV_per_atom": -0.475, "structure_is_from": "our own calculations"}, {"formula": "ScAg2", "space_group": "I4/mmm", "share_of_atoms": 0.333, "formation_energy_eV_per_atom": -0.292, "structure_is_from": "the Materials Project"}], "energy_above_that_mixture_meV_per_atom": 31}, "notes_on_the_results": {"notes": ["DFT reaches this structure both by itself and after a learned potential has taken the relaxation's first steps. No distortion of lower symmetry was looked for, except any that an order of spins or orbitals brings, so the crystal may be unstable against one.", "Another structure of this formula, one from Alexandria in space group P-6m2, lies 8 meV per atom below the crystal. That structure has a formation energy of −0.390 eV per atom and 18.8 Å³ per atom, and is listed with 3 atoms in its primitive cell. On its own mesh of k-points, that structure's gap is zero in r²SCAN.", "No lower state came from starting with parallel spins. The first, coarse run had moments, which died in the relaxation."]}, "run_times": {"relaxation_and_ground_state": ["The learned potential PET-MAD, first guess at the structure, which DFT may not use (9 atoms): 11 s on 4 vCPUs (AMD EPYC).", "r²SCAN single point, 6 runs (9 atoms): from 8 s (250 k-points, light settings) to 16 s (686 k-points) on 4 vCPUs (AMD EPYC), summing to 83 s.", "r²SCAN relaxation, 3 runs (9 atoms): from 27 s (686 k-points, 5 steps) to 36 s (275 k-points, spin-polarised, 6 steps) on 16 vCPUs (Intel Xeon), summing to 99 s.", "r²SCAN relaxation (9 atoms, 128 k-points, 4 steps): 12 s on 4 vCPUs (AMD EPYC).", "r²SCAN single point with band energies (9 atoms, 297 k-points, bands at 140 k-points): 14 s on 16 vCPUs (Intel Xeon).", "Together these used 37 vCPU-minutes."]}}